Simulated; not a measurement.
{"formula": "MnCoSi", "space_group": "Pnma", "property": "electric field gradients and quadrupole couplings", "method": {"name": "r²SCAN", "program": "dft", "known_error": "In our tests on 74 crystals, none a known magnet or with a U, 83 quadrupole couplings lay typically 10% from the measured ones, but small ones can be far off, and in four salts with nearly degenerate d orbitals Fe's Mössbauer splittings were mostly 1.6 to 3 times too large."}, "notes": ["The gradients are for atoms at rest. Vzz is the tensor's principal value of largest size. A coupling is the size of eQVzz/h, for the isotope's tabulated quadrupole moment Q (Stone, IAEA, INDC(NDS)-0833, 2021).", "The gradients are those of the magnetic state, whose order, uneven filling of the orbitals or slight distortion can give a site a gradient or an asymmetry that the structure's symmetry forbids. Where it makes a site's atoms differ, the largest is given. An NQR line leaves out the hyperfine field of that order, which would split it.", "The remaining notes are on the crystal's structure and ground state.", "r²SCAN can give a metal moments that are too large, or that the real one lacks, and can choose the wrong order.", "r²SCAN's large moments on Mn made several metals' volumes over 5% too large in our tests."], "caution": "Some of these results are doubtful; see the notes after them.", "values": {"sites": {"Mn": {"Vzz_1e21_V_per_m2": -1.67, "asymmetry": 0.62, "isotope": "55Mn", "quadrupole_coupling_size_MHz": 13.3, "highest_NQR_line_MHz": 3.75}, "Co": {"Vzz_1e21_V_per_m2": -2.29, "asymmetry": 0.28, "Vzz_axis": "along c", "isotope": "59Co", "quadrupole_coupling_size_MHz": 23.2, "highest_NQR_line_MHz": 4.94}, "Si": {"Vzz_1e21_V_per_m2": 2.42, "asymmetry": 0.19}}}, "structure": {"cell": {"a": 5.766, "b": 3.698, "c": 6.749}, "sites": [["Mn", "4c", 0.017, 0.25, 0.187], ["Co", "4c", 0.1612, 0.25, 0.5583], ["Si", "4c", 0.2755, 0.25, 0.8783]], "relaxed_in": "r²SCAN", "starting_structure": "a measured one from the Crystallography Open Database"}, "ground_state": {"method": "r²SCAN", "program": "dft", "energy_above_hull_meV_per_atom": 0, "magnetic_order": "ferromagnetic"}, "notes_on_the_results": {"notes": ["By Löwdin's projections, Co's d orbitals hold 8.03 electrons, and dxy + dx²−y² − (dxz + dyz)/2 − dz² is −0.04, with z along the axis of Vzz. These counts move charge from anions to cations, so they compare only between sites with like neighbours, and to about 0.03 electron. A positive imbalance makes Vzz more positive, but uneven p orbitals, which aren't counted, often outweigh it.", "At Mn and Si, a coarser mesh of k-points may change the gradient by up to a quarter, or by 0.04 × 10²¹ V/m² where it is small."]}, "run_times": {"this_property": ["r²SCAN single point with electric field gradients, 2 runs (12 atoms, spin-polarised): 52 s (600 k-points) and 65 s (1,274 k-points) on 16 vCPUs.", "r²SCAN single point (12 atoms, 600 k-points, spin-polarised): 41 s on 16 vCPUs (Intel Xeon).", "Together these used 42 vCPU-minutes."]}}